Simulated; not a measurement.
{"formula": "Sr3AlSb3", "space_group": "Cmce", "property": "point defect", "of": {"defect": "interstitial Al"}, "method": {"name": "HSE06 supercell at one k-point, with the atoms held where r²SCAN+rVV10 left them after a search in PBEsol, and corrected for its size", "program": "VASP 6.6.1, with our DFT code for the band gap and the permittivities, and pydefect 0.10.1 for the correction", "known_error": "This sort of defect wasn't checked systematically, but donors' levels deeper than 0.1 eV were 0.3 eV from measured ones on average, and anion vacancies' 0.5 eV."}, "notes": ["Charges from +3 to −1 were calculated, in a supercell of 56 atoms whose images lie 10.8 Å apart. There, at one k-point, VASP relaxed ten defect structures with PBEsol, and then, with r²SCAN+rVV10, the best at each charge that the defect held. A relaxation stops, often at its first step in the second functional, once it is predicted to gain under 4 meV more in the first or 8 meV in the second, and that gain is counted. One that runs out of steps may have up to 50 meV left. The size correction (after Kumagai and Oba) uses a static permittivity of 15.0 to 16.7 by axis.", "Each charge's spin was chosen in PBEsol, at a k-point that splits degenerate levels, so a higher one may be the true one. Only a few of its possible places were calculated, so a lower one may have been missed. Only the nearest neighbours are listed, so longer bonds may be left out.", "The remaining notes are on the crystal's structure and ground state.", "Without spin–orbit coupling, a narrow gap in r²SCAN+rVV10 of a compound of Sb, Te, Hg or Tl can be too wide as well as too narrow.", "With spin–orbit coupling a gap in r²SCAN+rVV10 is usually too narrow, so it needn't be nearer the real one than the gap without."], "caution": "Some of these results are doubtful; see the notes after them.", "structure": {"cell": {"a": 20.421, "b": 6.906, "c": 13.524}, "sites": [["Sr", "8f", 0, 0.1888, 0.1466], ["Sr", "16g", 0.1758, 0.1968, 0.8703], ["Al", "8d", 0.4138, 0, 0], ["Sb", "8f", 0, 0.2125, 0.3929], ["Sb", "16g", 0.1605, 0.2115, 0.6223]], "relaxed_in": "r²SCAN+rVV10", "starting_structure": "a calculated one from the Materials Project"}, "values": {"host_band_gap_eV": 1.02, "stable_charges": [3, 2, 1, 0], "transition_levels": [{"charges": "+3/+2", "above_valence_band_eV": 0.41, "below_conduction_band_eV": 0.62}, {"charges": "+2/+1", "above_valence_band_eV": 0.51, "below_conduction_band_eV": 0.51}, {"charges": "+1/0", "above_valence_band_eV": 1.0, "below_conduction_band_eV": 0.03, "kind": "shallow donor"}]}, "ground_state": {"method": "r²SCAN+rVV10", "program": "our DFT code", "energy_above_hull_meV_per_atom": 0, "magnetic_order": "none"}, "notes_on_the_results": {"notes": ["VASP then ran HSE06 on four of the defect's structures and on the perfect cell, with the atoms held. Those are the states that were stable in r²SCAN or might become so, and the hybrid hasn't tested any other charge. The valence-band top is the perfect cell's highest level, moved by r²SCAN's step from its k-point to the true top, and the gap of 1.0 eV is HSE06's by our DFT code. These values leave out spin–orbit coupling, which narrows the ground state's gap by 0.18 eV.", "As the Fermi level rises through the gap, the defect's charge goes from +3 to +2, then +1, then 0. (+3/+2) lies 0.41 eV above the valence-band top and 0.62 eV below the conduction-band bottom. (+2/+1) lies 0.51 eV above the valence-band top and 0.51 eV below the conduction-band bottom. (+1/0) is shallow: no deeper state of its electron was found, and a hydrogen-like model with a calculated band mass of 0.46 free-electron masses binds it by roughly 0.025 eV. No negative state was found to be stable in the gap.", "Counting from the valence-band top, the study from r²SCAN+rVV10's energies, in the same gap, has (+3/+2) at 0.33 eV; (+2/+1) at 0.45 eV; (+1/0) shallow, about 0.025 eV from its own band's edge by a hydrogen-like model.", "At a charge of +3, it has 4 Sb at 2.73 to 2.79 Å and 4 Sr at 3.27 to 3.33 Å. At a charge of +2, with one unpaired electron and 35% of the atoms' spin on one Al and one Sb, it has 4 Sb at 2.78 to 2.83 Å and 4 Sr at 3.20 to 3.30 Å. At a charge of +1, it has 3 Sb at 2.71 to 2.86 Å, 3 Sr at 2.98 to 3.19 Å and 1 Al at 3.28 Å.", "A shallow level's depth isn't the hybrid's own, since the model takes its mass and permittivity from the study in r²SCAN. The charge +2 is stable by only 0.05 eV, which is within this method's error, so it may not be stable at all.", "The remaining notes are on the crystal's structure and ground state.", "The ground state's band edges weren't searched for again with spin–orbit coupling, so its gap with that may be too wide."]}, "run_times": {"this_property": ["Our DFT code, r²SCAN single point (28 atoms, 12 k-points): 20 s on 4 vCPUs (Intel Xeon).", "Our DFT code, r²SCAN single point (28 atoms, 48 k-points): 72 s on 16 vCPUs (Intel Xeon).", "Our DFT code, r²SCAN single point with band energies, 3 runs (28 atoms): from 20 s (45 k-points, bands at 4 k-points) to 64 s (45 k-points, bands at 49 k-points) on 16 vCPUs (Intel Xeon), summing to 1.9 min.", "Our DFT code, HSE06 single point (28 atoms, 6 k-points): 78 s on 32 vCPUs (Intel Xeon).", "Our DFT code, r²SCAN DFPT Γ-point phonons, permittivity and Born charges with their ground state (28 atoms, 45 k-points, 128-point k-mesh for the field's response in a reduced basis): 33 min on 32 vCPUs (Intel Xeon).", "pydefect, finite-size charge corrections, 16 runs: 2 to 3 s each on 4 vCPUs (AMD EPYC), summing to 42 s.", "Its runs, timed or not, include those on the perfect crystal, and the semilocal search for the defect's structures."]}}